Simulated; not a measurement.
{"formula": "TiSi2", "space_group": "Cmcm", "property": "pair of antisites", "of": {"defect": "Si and Ti on each other's sites", "charge": 0}, "method": {"name": "r²SCAN supercell, relaxed in a fixed cell", "program": "dft", "known_error": "It wasn't checked against measurement; in seven tests a larger cell changed it by up to 0.34 eV, and may change it by more where the two atoms aren't neighbours or leave their sites."}, "notes": ["Two nearby atoms of unlike elements, from among Si and Ti, were exchanged in a supercell of 54 atoms that repeats every 9.3 Å, and all atoms were relaxed in the fixed cell.", "An element's sites are numbered in the order in which the structure lists them."], "structure": {"cell": {"a": 3.526, "b": 13.509, "c": 3.567}, "sites": [["Ti", "4c", 0, 0.1032, 0.25], ["Si", "4c", 0, 0.4417, 0.25], ["Si", "4c", 0, 0.7504, 0.25]], "relaxed_in": "r²SCAN", "starting_structure": "a calculated one from the Materials Project"}, "values": {"energy_to_exchange_two_nearby_atoms_eV": 3.93}, "ground_state": {"method": "r²SCAN", "program": "dft", "energy_above_hull_meV_per_atom": 0, "magnetic_order": "none"}, "notes_on_the_results": {"notes": ["The cheapest pair is Si1–Ti (2.58 Å), whose exchange takes 3.93 eV.", "The mean distance to the atoms that were nearest to each site goes from 2.51 to 2.69 Å with Ti on Si1's site and from 2.66 to 2.67 Å with Si on Ti's site. The distances that shorten by 0.4 Å or more, to under 3.6 Å, are 2 Si–Ti from 3.14 to 2.61 Å and 1 Si–Ti from 3.53 to 2.97 Å. One Ti atom moves by 0.7 Å.", "A learned potential (PET-OMat) gave DFT its first guesses, and found no other low minimum by pushing the atoms around this pair, leaving aside any in which it goes back. Also relaxed: Si2–Ti (2.66 Å), 0.65 eV higher; Si1–Ti (2.80 Å), 0.83 eV higher."]}, "run_times": {"this_property": ["The learned potential PET-OMat, relaxations of a supercell with an antisite pair (54 atoms, 3 defect positions): 22 s on 16 vCPUs (Intel Xeon).", "r²SCAN relaxation in a fixed cell, 4 runs (54 atoms, 3×3×3 k-mesh): from 2.1 min (4 steps) to 5.8 min (5 steps) on 16 vCPUs (AMD EPYC), summing to 16 min.", "r²SCAN single point, 8 runs: from 38 s (6 atoms, 1,800 k-points) to 4.4 min (54 atoms, 3×3×3 k-mesh, spin-polarised) on 16 vCPUs, summing to 23 min.", "r²SCAN single point (6 atoms, 243 k-points): 6 s on 4 vCPUs (AMD EPYC).", "Together these used 10 vCPU-hours.", "Its runs, timed or not, include those on the perfect crystal."]}}